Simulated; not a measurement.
{"formula": "Ni4AgZn5", "space_group": "P4/mmm", "property": "optical response and colour of a metal", "method": {"name": "r²SCAN", "program": "dft", "known_error": "In our tests on 21 metals, its reflectance near 633 nm missed the measured one by 4 percentage points in the median, but by 19 to 28 in copper, TiN and AuAl₂, and in an earlier test by 38 in VN."}, "notes": ["The spectrum is that of independent particles, without local fields or spin–orbit coupling. The free electrons' damping isn't calculated, but taken as 0.1 eV. The transitions between bands are smeared by 0.1 eV, and their lifetimes, which would smooth peaks and dips, are left out.", "A reflectance is a flat surface's at normal incidence, and the colour is that of its mirror reflection in daylight. They and ε are means over polarisations. The film is free-standing and has that mean ε, and the sunlight is AM1.5G. The sphere is far smaller than the wavelength, and a value for a range is a mean over photon energy. The dip is the lowest clear local minimum from 390 to 750 nm, and its place is only rough.", "The lowest plasmon is taken as the first energy at which ε₁ rises through zero with an ε₂ under 2, or under 5 if that zero is sharp. The strongest peak of energy loss can lie far higher. Over 8 eV ε₁ often grazes zero, so the plasmon can be many eV wide, and another zero could have counted. Its energy hasn't been tested against measurement."], "structure": {"cell": {"a": 2.723, "c": 16.671}, "sites": [["Ni", "2g", 0, 0, 0.218], ["Ni", "2g", 0, 0, 0.4062], ["Ag", "1a", 0, 0, 0], ["Zn", "1d", 0.5, 0.5, 0.5], ["Zn", "2h", 0.5, 0.5, 0.124], ["Zn", "2h", 0.5, 0.5, 0.3125]], "relaxed_in": "r²SCAN", "starting_structure": "a calculated one from the Alexandria database"}, "values": {"unscreened_plasma_energy_of_free_electrons_eV": 6.34, "least_unscreened_plasma_energy_over_polarisations_eV": 5.83, "polarisation_of_plasmon_and_onset": "along c", "lowest_plasmon_eV": 12.49, "interband_onset_eV": null, "reflectance_percent": {"450 nm": 41, "550 nm": 55, "633 nm": 64, "650 nm": 65}, "permittivity_at_633_nm": {"ε1": -8.9, "ε2": 12}, "dip_in_reflectance": {"wavelength_nm": 400, "reflectance_percent": 35}, "interband_ε2": {"0.5 eV": 41, "0.75 eV": 25, "1 eV": 21, "1.25 eV": 19, "1.5 eV": 18, "2 eV": 11, "3 eV": 8.2, "5 eV": 7.0}, "plasmonic_quality_−ε1/ε2_at_633_nm": 0.73, "colour_CIELAB": {"L*": 79, "a*": 2, "b*": 15, "C*": 15}, "sunlight_absorbed_by_an_opaque_piece_percent": 35, "daylight_through_a_10_nm_film_percent": 38, "width_of_hyperbolic_range_eV": 0.0, "absorption_of_a_small_sphere_in_water_um2_per_um3": {"400 to 700 nm": 25, "700 to 1350 nm": 4.8}, "mean_interband_ε2_from_800_to_2500_nm": 23}, "ground_state": {"method": "r²SCAN", "program": "dft", "energy_above_hull_meV_per_atom": 12, "magnetic_order": "none"}, "notes_on_the_results": {"notes": ["The free electrons' plasma energy is 6.34 eV (5.8 across c and 7.3 along c). The plasmon is given for light polarised along c, where the crystal conducts best. That polarisation's ε₁ first rises through zero at 2.92 eV, but with an ε₂ of 9.8 that is too damped to count as a plasmon. The lowest zero that is sharp, or has little loss, is the plasmon at 12.49 eV.", "Up to 8 eV, the mean ε₂ of the transitions between bands has a local peak of 13 at 3.9 eV. For light polarised along c, the ε₂ of the transitions between bands is already over 1 at 0.3 eV, the lowest energy that is looked at, so no onset is given. A clear window, in which it stays under 1 just above the plasmon, is looked for only where the plasmon lies under 5 eV.", "At 633 nm, depending on the polarisation, it reflects 63% across c and 68% along c, a contrast of 5 points.", "Between 0.5 and 5 eV, a small sphere of it in water absorbs with its most prominent peak at 2.63 eV, where its cross-section for each volume is 31 μm² per μm³ and ε is −1.0 + 8.2i for the polarisation that absorbs most. By 5 eV that cross-section has risen further, to 74. The sphere's plasmon needs ε₁ near −3.5 and a small ε₂.", "From 3.25 eV to 4.00 eV, ε₁ is negative for one polarisation and positive for another, and that is the widest of several such stretches. But to count as hyperbolic it has to be larger in size than ε₂ in both, and no such range is 0.05 eV wide. Within that stretch it comes nearest at 3.75 eV, where ε is 6.0 + 12i across c and −5.1 + 11i along c."]}, "run_times": {"this_property": ["r²SCAN single point with independent-particle optics (10 atoms, 484 k-points, 242-point k-mesh for the optics, 138 bands, k·p interpolation between the k-points): 2.3 min on 4 vCPUs (AMD EPYC)."]}}